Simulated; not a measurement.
{"series": "Knocking atoms off Si(100)-(2×1), with one Cl on each dimer atom, then modified (Cl replaced by F: 1 in the cell, or 0.8 per nm²), along the normal", "what_changes": "the kicked atoms", "about": "These values are gathered from the members' own records, and the series may have further members that aren't given here. A pair of members is compared in the methods that have both. The methods disagree on it if two put it in opposite orders, each by more than any stated margin, and it's otherwise too close to tell if one is within that margin. Signs are counted likewise. A percentage is null where the mean size is within the margin. Agreement between methods doesn't show that they're right.", "quantities": [{"quantity": "the least kick that takes it off, in eV", "methods_and_checks": ["Molecular dynamics in r²SCAN in VASP, on few k-points, with each threshold found to within 3%. Where surfaces are compared, each has one site, chosen for its few bonds to the host, and beside a foreign atom if any is. It needn't be the easiest site. A group's atoms all get the same velocity, and the threshold for a recoil of just one of them could be quite different. A sample was searched again in other functionals. Three thresholds in r²SCAN were checked against electron-beam damage. A threshold's largest part is the energy to free an atom, which was checked by 24 elements' cohesive energies, without zero-point or spin–orbit terms. In r²SCAN those are a mean of 0.36 eV (6%) off, and the differences between elements 0.51 eV (25%), of which 94% have the right sign. The three thresholds meet the marks that were set beforehand, but those differences miss theirs, of 20%, so a comparison between elemental solids is rough."], "members": [{"member": "F from atom 79, with 1 bond to Si", "r²SCAN": 6.74}, {"member": "SiF from atom 65, with 3 bonds to Si", "r²SCAN": 7.97}]}, {"quantity": "the frozen removal energy, in eV", "methods_and_checks": ["In VASP, on few k-points. The energy to take the kicked atoms far away with every atom frozen, theirs and the slab's, as single points on the r²SCAN structure. The slab and the free atoms are each neutral, and each the lowest that a few starting spins led to. The other methods start from r²SCAN's electronic states, and only rVV10 has long-range dispersion. Nothing relaxes, so it's more than a desorption energy. It can't be measured."], "members": [{"member": "F from atom 79, with 1 bond to Si", "r²SCAN": 5.75, "r²SCAN+rVV10": 5.8, "PBEsol": 6.11, "RPBE": 5.53, "HSE06": 5.64}, {"member": "SiF from atom 65, with 3 bonds to Si", "r²SCAN": 6.25, "r²SCAN+rVV10": 6.45, "PBEsol": 6.17, "RPBE": 5.47, "HSE06": 6.3}], "agreement": {"margin": 0.1, "all methods": {"on_each_member's_sign": {"agree": 2, "disagree": 0}, "on_each_pair's_order": {"agree": 0, "disagree": 0, "too_close_to_tell": 1}}, "r²SCAN+rVV10 against r²SCAN": {"on_each_member's_sign": {"agree": 2, "disagree": 0}, "on_each_pair's_order": {"agree": 1, "disagree": 0}, "mean_difference": 0.125, "mean_absolute_difference_as_percent_of_the_mean_size": 2.1, "mean_absolute_difference_in_changes_between_members_as_percent_of_their_mean_size": 30.0}, "PBEsol against r²SCAN": {"on_each_member's_sign": {"agree": 2, "disagree": 0}, "on_each_pair's_order": {"agree": 0, "disagree": 0, "too_close_to_tell": 1}, "mean_difference": 0.14, "mean_absolute_difference_as_percent_of_the_mean_size": 3.7, "mean_absolute_difference_in_changes_between_members_as_percent_of_their_mean_size": 88.0}, "RPBE against r²SCAN": {"on_each_member's_sign": {"agree": 2, "disagree": 0}, "on_each_pair's_order": {"agree": 0, "disagree": 0, "too_close_to_tell": 1}, "mean_difference": -0.5, "mean_absolute_difference_as_percent_of_the_mean_size": 8.3, "mean_absolute_difference_in_changes_between_members_as_percent_of_their_mean_size": 112.0}, "HSE06 against r²SCAN": {"on_each_member's_sign": {"agree": 2, "disagree": 0}, "on_each_pair's_order": {"agree": 1, "disagree": 0}, "mean_difference": -0.03, "mean_absolute_difference_as_percent_of_the_mean_size": 1.3, "mean_absolute_difference_in_changes_between_members_as_percent_of_their_mean_size": 32.0}}}]}